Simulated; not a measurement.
{"formula": "BaCa3Pd", "space_group": "I4mm", "property": "optical response and colour of a metal", "method": {"name": "r²SCAN+rVV10", "program": "dft", "known_error": "In our tests on 21 metals, its reflectance near 633 nm missed the measured one by 4 percentage points in the median, but by 19 to 28 in copper, TiN and AuAl₂, and in an earlier test by 38 in VN."}, "notes": ["The spectrum is that of independent particles, without local fields or spin–orbit coupling. The free electrons' damping isn't calculated, but taken as 0.1 eV. The transitions between bands are smeared by 0.1 eV, and their lifetimes, which would smooth peaks and dips, are left out.", "A reflectance is a flat surface's at normal incidence, and the colour is that of its mirror reflection in daylight. They and ε are means over polarisations. The film is free-standing and has that mean ε, and the sunlight is AM1.5G. The sphere is far smaller than the wavelength, and a value for a range is a mean over photon energy.", "These are the figures of the magnetic order that is given, and can change much with that order. The plasma energy and colour can be far off if the moments are false. Local fields would change ε most for light polarised perpendicular to its layers.", "The lowest plasmon is taken as the first energy at which ε₁ rises through zero with an ε₂ under 2, or under 5 if that zero is sharp. The strongest peak of energy loss can lie far higher."], "caution": "The crystal's structure or ground state is in some doubt; see the notes after the results.", "structure": {"cell": {"a": 5.784, "c": 11.698}, "sites": [["Ba", "2a", 0, 0, 0], ["Ca", "2a", 0, 0, 0.5022], ["Ca", "4b", 0, 0.5, 0.2503], ["Pd", "2a", 0, 0, 0.2633]], "relaxed_in": "r²SCAN+rVV10", "starting_structure": "a calculated one from the Open Quantum Materials Database"}, "values": {"unscreened_plasma_energy_of_free_electrons_eV": 2.39, "least_unscreened_plasma_energy_over_polarisations_eV": 2.11, "polarisation_of_plasmon_and_onset": "across c", "lowest_plasmon_eV": 7.4, "interband_onset_eV": null, "reflectance_percent": {"450 nm": 47, "550 nm": 61, "633 nm": 63, "650 nm": 64}, "permittivity_at_633_nm": {"ε1": -7.1, "ε2": 8.0}, "interband_ε2": {"0.5 eV": 65, "0.75 eV": 47, "1 eV": 28, "1.25 eV": 20, "1.5 eV": 13, "2 eV": 7.6, "3 eV": 3.8, "5 eV": 2.4}, "plasmonic_quality_−ε1/ε2_at_633_nm": 0.89, "colour_CIELAB": {"L*": 82, "a*": -5, "b*": 12, "C*": 13}, "sunlight_absorbed_by_an_opaque_piece_percent": 38, "daylight_through_a_10_nm_film_percent": 51, "width_of_hyperbolic_range_eV": 0.0, "absorption_of_a_small_sphere_in_water_um2_per_um3": {"400 to 700 nm": 51, "700 to 1350 nm": 7.5}, "mean_interband_ε2_from_800_to_2500_nm": 32}, "ground_state": {"method": "r²SCAN+rVV10", "program": "dft", "energy_above_hull_meV_per_atom": 44, "magnetic_order": "ferromagnetic", "kind_of_order_is_decided_in_this_method": false}, "notes_on_the_results": {"notes": ["The free electrons' plasma energy is 2.39 eV (2.5 across c and 2.1 along c). The plasmon is given for light polarised across c, where the crystal conducts best. That polarisation's ε₁ first rises through zero at 4.97 eV, but with an ε₂ of 2.4 that is too damped to count as a plasmon. With such a loss a zero counts only if its width is under a fifth of its energy, and this one's width is more than that energy. The lowest zero that is sharp, or has little loss, is the plasmon at 7.40 eV. By axis, the lowest plasmons are: 7.40 eV (a zero at 4.97 eV is too damped) across c and 7.21 eV (a zero at 0.33 eV is too damped) along c.", "Up to 8 eV, the mean ε₂ of the transitions between bands has a local peak of 2.9 at 5.8 eV. For light polarised across c, the ε₂ of the transitions between bands is already over 1 at 0.3 eV, the lowest energy that is looked at, so no onset is given. A clear window, in which it stays under 1 just above the plasmon, is looked for only where the plasmon lies under 5 eV.", "At 633 nm, depending on the polarisation, it reflects 64% across c and 62% along c, a contrast of 2 points.", "Between 0.5 and 5 eV, a small sphere of it in water absorbs with its most prominent peak at 2.68 eV, where its cross-section for each volume is 86 μm² per μm³ and ε is −2.7 + 2.9i for the polarisation that absorbs most. The sphere's plasmon needs ε₁ near −3.5 and a small ε₂.", "From 4.98 eV to 5.43 eV, ε₁ is negative for one polarisation and positive for another, and that is the widest of several such stretches. But to count as hyperbolic it has to be larger in size than ε₂ in both, and no such range is 0.05 eV wide. Within that stretch it comes nearest at 5.24 eV, where ε is 0.21 + 2.5i across c and −0.41 + 2.0i along c.", "The remaining notes are on the crystal's structure and ground state.", "The magnetic order is undecided, since no order with opposed spins was tried. DFT often gives a metal weak moments that the real one lacks, so this one's may not be real."]}, "run_times": {"this_property": ["r²SCAN+rVV10 single point with independent-particle optics (5 atoms, 432 k-points, 107 bands, k·p interpolation between the k-points, spin-polarised): 2.8 min on 4 vCPUs (Intel Xeon)."]}}